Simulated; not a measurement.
{"formula": "RbCdScCl6", "space_group": "P-31c", "property": "effective masses", "method": {"name": "r²SCAN+rVV10 without spin–orbit coupling or phonons, as the bare bands' conductivity masses, averaged over each edge's carriers at 300 K", "program": "The DFT code and BoltzTraP2 26.3.1"}, "notes": ["A carrier's mass is the harmonic mean over directions.", "The distance to the next band is the least at one k-point, among the states within 0.1 eV of the edge.", "Spin–orbit coupling splits a degenerate valence top, and can make the holes' density-of-states mass lighter.", "Values are capped at 50 mₑ. A heavier mass is only rough, and the interpolation's noise can make it far too light.", "The remaining notes are on the crystal's structure and ground state.", "The gap of a halide in r²SCAN+rVV10 is typically 25 to 35% too narrow, by our tests."], "caution": "Some of these results are doubtful; see the notes after them.", "structure": {"cell": {"a": 6.667, "c": 14.105}, "sites": [["Rb", "2b", 0, 0, 0], ["Cd", "2c", "1/3", "2/3", 0.25], ["Sc", "2d", "2/3", "1/3", 0.25], ["Cl", "12i", 0.0148, 0.3805, 0.6463]], "relaxed_in": "r²SCAN+rVV10", "starting_structure": "a calculated one from the Alexandria database"}, "values": {"electron_mass_mₑ": 4.0, "electron_masses_by_direction_mₑ": {"in the ab plane": 2.7, "along c": "over 50"}, "electron_density_of_states_mass_mₑ": 5.0, "effective_density_of_conduction_states_at_300_K_per_cm3": 2.8e+20, "conduction_bottom_at": "Γ", "distance_to_the_next_conduction_band_eV": 0.0, "hole_mass_mₑ": 11, "hole_masses_by_direction_mₑ": {"in the ab plane": 7.6, "along c": "over 50"}, "hole_density_of_states_mass_mₑ": 16, "effective_density_of_valence_states_at_300_K_per_cm3": 1.6e+21, "valence_top_at": "Γ", "distance_to_the_next_valence_band_eV": 0.0}, "ground_state": {"method": "r²SCAN+rVV10", "program": "dft", "energy_above_hull_meV_per_atom": 25, "magnetic_order": "none"}, "notes_on_the_results": {"notes": ["Electrons, whose edge lies at Γ: 2.67 mₑ in the ab plane and 570 along c, with a harmonic mean of 4.00. Their density-of-states mass, with all bands and valleys, is 4.99 mₑ. At the edge's own wavevector, the next band lies 0.01 eV higher. Among the states within 0.1 eV of the edge, that vertical distance falls to zero.", "Holes, whose edge lies at Γ: 7.63 mₑ in the ab plane and 79 along c, with a harmonic mean of 10.9. Their density-of-states mass, with all bands and valleys, is 15.7 mₑ. Two bands meet at the edge, to within 5 meV."], "on_the_method": {"known_error": "We have no test on bands as narrow as its electrons' and holes', whose masses depend strongly on the functional, and whose real carriers often hop as small polarons."}}, "run_times": {"this_property": ["r²SCAN+rVV10 single point with band energies, 5 runs (18 atoms, 32 k-points): from 12 s (bands at 11 k-points) to 49 s (bands at 320 k-points) on 16 vCPUs (Intel Xeon), summing to 2.2 min.", "BoltzTraP2, band interpolation and Boltzmann transport (18 atoms, 17 bands, 82 irreducible k-points): 4 s on 4 vCPUs (AMD EPYC).", "Together these used 36 vCPU-minutes."]}}